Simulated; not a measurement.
{"formula": "FeCr2O4", "space_group": "Cmcm", "property": "lattice thermal conductivity", "of": {"temperature_K": 300}, "method": {"name": "harmonic phonons by finite displacements in r²SCAN+U", "program": "Our DFT code for the forces and phonopy 4.13 for the interpolation, with our own scripts for the force constants and sums", "known_error": "In our tests of r²SCAN, 11 of 136 crystals with a measured structure had an imaginary mode, and in 7 crystals whose lowest mode was at 20i to 73i cm⁻¹, VASP's lay within 9 cm⁻¹ of it."}, "notes": ["The remaining notes are on the crystal's structure and ground state.", "A real form can lie above another if it is made at high pressure or temperature. DFT can also misrank two forms, as r²SCAN puts rutile above anatase, and hcp Co above bcc.", "In our tests on oxides, the gap in r²SCAN with a U missed measured ones by 0.5 eV on average, and was about as often too wide as too narrow.", "r²SCAN+U can choose the wrong magnetic order, or give one to a crystal that really has none."], "caution": "Some of these results are doubtful; see the notes after them.", "values": {"conductivity_W_per_m_K": null}, "structure": {"cell": {"a": 2.906, "b": 9.5, "c": 9.72}, "sites": [["Fe", "4c", 0, 0.1163, 0.25], ["Cr", "8f", 0, 0.3684, 0.0714], ["O", "4a", 0, 0, 0], ["O", "4c", 0, 0.4619, 0.25], ["O", "8f", 0, 0.2682, 0.6113]], "relaxed_in": "r²SCAN+U (U = 2.5 eV on Fe and 1 eV on Cr)", "starting_structure": "a calculated one from the Materials Project"}, "ground_state": {"method": "r²SCAN+U", "program": "our DFT code", "energy_above_hull_meV_per_atom": 117, "magnetic_order": "antiferromagnetic"}, "notes_on_the_results": {"notes": ["No conductivity was calculated, since the Boltzmann equation needs every phonon to be real.", "There are imaginary modes at 1 of the 13 wavevectors that were calculated. The lowest calculated mode is 39i cm⁻¹ at Γ. It has 39% of its kinetic energy on O, 32% on Cr and 28% on Fe. O moves furthest. So the crystal would distort at 0 K, unless zero-point motion prevents it. Heat can make such a structure stable, which harmonic phonons can't show.", "The remaining notes are on the crystal's structure and ground state.", "The crystal lies 117 meV per atom above another structure of this formula, in space group I4_1/amd."]}, "run_times": {"this_property": ["Our DFT code, r²SCAN+U single point, 134 runs (spin-polarised): from 20 s (28 atoms, 96 k-points) to 15 min (112 atoms, 24 k-points) on 16 vCPUs (AMD EPYC), summing to 11 h.", "Our DFT code, PBEsol+U single point, 2 runs (28 atoms, 32 k-points, spin-polarised): 15 to 38 s each on 4 vCPUs (AMD EPYC).", "Our DFT code, PBEsol+U single point (28 atoms, 144 k-points, spin-polarised): 16 s on 16 vCPUs (AMD EPYC).", "Our DFT code, PBEsol+U search for the lowest filling of the orbitals (28 atoms, 12 k-points, spin-polarised, light settings): 1.8 min on 4 vCPUs (AMD EPYC).", "Our DFT code, PBEsol+U relaxation (28 atoms, 32 k-points, spin-polarised, 6 steps): 18 s on 16 vCPUs (AMD EPYC).", "Our DFT code, PBEsol+U single point with band energies, 3 runs (28 atoms, 144 k-points, spin-polarised): from 20 s (bands at 10 k-points) to 28 s (bands at 76 k-points) on 16 vCPUs (AMD EPYC), summing to 74 s.", "Our DFT code, PBEsol+U DFPT permittivity and Born charges with their ground state (28 atoms, 81 k-points, 160-point k-mesh for the field's response in a reduced basis, spin-polarised): 9.0 min on 16 vCPUs (AMD EPYC).", "phonopy, phonon spectrum and thermal properties from given force constants (14 atoms): 16 s on 4 vCPUs (Intel Xeon).", "phonopy, phonon density of states from given force constants (14 atoms): 7 s on 4 vCPUs (Intel Xeon).", "Together these used 186 vCPU-hours."]}}